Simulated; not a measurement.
{"formula": "Pd3In", "space_group": "I4/mmm", "property": "surface energy and work function", "of": {"face": "(1 0 1)", "termination": "half a plane of Pd, with Pd at 0.90 Å and In at 1.81 Å beneath it as cut"}, "method": {"name": "r²SCAN on a slab", "program": "dft", "known_error": "In our r²SCAN tests, work functions were 0.2 eV too low on average and up to 0.7 (37 faces of 16 crystals), and five elements' mean surface energies within 21% of measurement; compounds' are untested."}, "notes": ["The surface stress is rough: in our test on one face of a metal, it went from 0.8 to 1.9 N/m with the mesh and the thickness.", "The cut leaves half of one plane on each side, and a face that ends in a whole plane can have very different values.", "The cut breaks 33.9 Pd–Pd (2.79 to 2.91 Å) and 22.6 Pd–In (2.79 to 2.91 Å) bonds per nm², for the two new faces together.", "The slab is bare and stoichiometric. A learned potential (PET-OMat) chose its cut and starting positions, from which r²SCAN relaxed it. A reconstruction may have been missed, and no other thickness was tried."], "caution": "The crystal's structure or ground state is in some doubt; see the notes after the results.", "values": {"surface_energy_J_per_m2": 1.59, "work_function_eV": 4.53, "tensile_surface_stress_averaged_over_directions_N_per_m": 1.2, "outer_atoms_move_out_from_slab_middle_A": {"Pd": -0.21}}, "structure": {"cell": {"a": 4.122, "c": 7.527}, "sites": [["Pd", "2a", 0, 0, 0], ["Pd", "4d", 0, 0.5, 0.25], ["In", "2b", 0, 0, 0.5]], "relaxed_in": "r²SCAN", "starting_structure": "a calculated one from the Materials Project", "slab": {"atoms": 32, "thickness_A": 14.5, "surface_cell": {"a": 4.76, "b": 7.53, "gamma": 99.1}}}, "ground_state": {"method": "r²SCAN", "program": "dft", "energy_above_hull_meV_per_atom": 6, "magnetic_order": "none"}, "notes_on_the_results": {"notes": ["Another cut of this face gives 1.61 J/m², as the mean of its two sides.", "The remaining notes are on the crystal's structure and ground state.", "The crystal lies 6 meV per atom above another structure of this formula, one from the Materials Project in space group I4/mmm too but with its atoms arranged differently."]}, "run_times": {"this_property": ["The learned potential PET-OMat, first guess at the structure, which DFT may not use (4 atoms): 6 s on 4 vCPUs (AMD EPYC).", "The learned potential PET-OMat, screening and relaxations of candidate slabs, 3 runs (at most 112 atoms): from 23 s (1 face) to 70 s (13 faces) on 16 vCPUs, summing to 2.2 min.", "r²SCAN relaxation in a fixed cell, 4 runs (cell with vacuum): from 44 s (16 atoms, 81 k-points, 4 steps) to 3.7 min (32 atoms, 40 k-points, 3 steps) on 16 vCPUs, summing to 8.1 min.", "r²SCAN single point, 4 runs: from 34 s (8 atoms, 1,728 k-points) to 2.1 min (32 atoms, 96 k-points, cell with vacuum) on 16 vCPUs, summing to 4.3 min.", "r²SCAN single point, 4 runs: from 57 s (4 atoms, 3,528 k-points) to 96 s (16 atoms, 196 k-points, cell with vacuum) on 4 vCPUs (Intel Xeon), summing to 5.1 min.", "Together these used 4.2 vCPU-hours.", "These runs were for 4 cuts of its faces together."]}}